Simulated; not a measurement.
{"formula": "Ca2HfMoO6", "space_group": "P2_1/c", "property": "refractive index and optical absorption", "method": {"name": "r²SCAN+U by independent particles, moved to HSE06's gap, without excitons, local fields, phonons or spin–orbit coupling", "program": "dft", "known_error": "We have no test on magnets, and in our tests on 54 other crystals with direct gaps over 1.2 eV, it missed the refractive index measured below the gap by 3% on average."}, "notes": ["Those differ slightly, which adds to the error of any difference between the runs, and can by itself fail a check.", "In a magnet one shift for all transitions is crude, and those within an ion's own shell, which colour many such crystals, are missing.", "The onsets share the error of HSE06's gap. In our one test on a magnet of a 4d or 5d metal HSE06's gap was about 2 eV wider than the measured one, and in 44 magnetic insulators of 3d metals it missed by 0.7 eV on average.", "The remaining notes are on the crystal's structure and ground state.", "The gap in r²SCAN+U may be too narrow, but a U on Mo or W can also open a gap in a crystal that is really a metal.", "r²SCAN+U can choose the wrong magnetic order, or give one to a crystal that really has none."], "caution": "Some of these results are doubtful; see the notes after them.", "structure": {"cell": {"a": 5.532, "b": 5.695, "c": 9.623, "beta": 125.35}, "sites": [["Ca", "4e", 0.2651, 0.0512, 0.7493], ["Hf", "2a", 0, 0, 0], ["Mo", "2d", 0.5, 0, 0.5], ["O", "4e", 0.1538, 0.0337, 0.2541], ["O", "4e", 0.2551, 0.7063, 0.0563], ["O", "4e", 0.3553, 0.2087, 0.0521]], "relaxed_in": "r²SCAN+U (U = 2.7 eV on Mo)", "starting_structure": "a calculated one from the Alexandria database"}, "values": {"refractive_index_at_long_wavelengths": 2.17, "electronic_permittivity": 4.71, "refractive_index_at_589_nm": 2.25, "refractive_index_at_589_nm_by_polarisation": {"along c": 2.26, "perpendicular to the bc plane": 2.24, "along b": 2.27}, "birefringence_at_long_wavelengths": 0.063, "birefringence_at_589_nm": 0.03, "abbe_number": null, "onset_of_direct_absorption_at_1_per_μm_eV": 1.91, "onset_above_band_gap_eV": 0.14, "onset_of_direct_absorption_at_10_per_μm_eV": 2.15, "direct_absorption_at_589_nm_per_μm": 7.9, "efficiency_of_an_ideal_solar_cell_0.5_μm_thick_by_direct_absorption_percent": 14.3}, "ground_state": {"method": "r²SCAN+U", "program": "dft", "energy_above_hull_meV_per_atom": 10, "magnetic_order": "antiferromagnetic"}, "notes_on_the_results": {"notes": ["Every transition is moved up by 0.23 eV, which makes the least direct gap 1.80 eV, as in HSE06. The band gap in HSE06 is 1.76 eV, and without phonons nothing is absorbed between the two.", "The transition across r²SCAN+U's least direct gap is forbidden or nearly so: its Kane energy 2|p|²/m is under 0.01 eV. No transition at that point up to 3.0 eV higher has a mean Kane energy of 1 eV.", "Some polarisation reaches 1 per μm at 1.88 eV, and at 1.98 eV all of them do, a spread of 0.11 eV. The first polarisation lies perpendicular to the ab plane and the last along b, 90° apart.", "Up to 9 eV, the mean ε₂, smoothed, has peaks of 1.2 at 2.1 eV, 0.62 at 3.1 eV, 2.0 at 4.0 eV and 6.2 at 8.3 eV.", "Light of 589 nm lies above the direct gap, so the index there is the real part of a complex one, which we haven't tested and which can change fast with the wavelength. The mean index doesn't rise from 656 nm to 486, where it is 2.35 and 2.21, so it has no Abbe number.", "Sunlight (AM1.5G) offers 20.7 mA/cm² above the band gap of 1.76 eV, of which a film 500 nm thick on a mirror, with no reflection at its front, absorbs 10.7. With only the radiative loss of a perfect absorber with that gap, a film's efficiency would be 14.3%.", "HSE06 can hold up moments and open a false gap in a compound of a 4d or 5d metal that is really a metal, as many ruthenates and molybdates are."]}, "run_times": {"this_property": ["HSE06 single point with band energies (40 atoms, 18 k-points, bands at 7 k-points, spin-polarised): 3.7 min on 32 vCPUs (AMD EPYC).", "PBEsol+U single point, 2 runs (40 atoms, 6 k-points, spin-polarised): 23 to 25 s each on 4 vCPUs (AMD EPYC).", "PBEsol+U search for the lowest filling of the orbitals (40 atoms, 6 k-points, spin-polarised, light settings): 4.5 min on 4 vCPUs (AMD EPYC).", "HSE06 single point with band energies (40 atoms, 18 k-points, bands at 7 k-points, spin-polarised): 14 min on 32 vCPUs (AMD EPYC).", "r²SCAN+U single point with independent-particle optics, 2 runs (40 atoms, 96 k-points, spin-polarised): 3.5 min (1 k-point for the optics, 135 empty bands) and 1.8 h (191 empty bands) on 16 vCPUs (AMD EPYC).", "Together these used 40 vCPU-hours."]}}